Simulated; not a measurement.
{"formula": "CrGa", "space_group": "R-3m", "property": "surface energy and work function", "of": {"face": "(0 2 -2 1)", "terminations": ["Cr, with Ga at 0.23 Å beneath it as cut", "Ga, with 2 Cr at 0.20 Å beneath it as cut"]}, "method": {"name": "r²SCAN on a slab", "program": "dft", "known_error": "In our r²SCAN tests on four faces of Fe and Ni, work functions were 0.25 to 1.0 eV too low, and Fe's mean surface energy matched measurement; other magnets' are untested."}, "notes": ["The slab was started in the crystal's magnetic order, and no other was tried at the face.", "The surface stress is rough: in our test on one face of a metal, it went from 0.8 to 1.9 N/m with the mesh and the thickness.", "The moments are sizes, for each element's outermost atoms, however deep those lie. Each is within a sphere whose radius is about 0.4 of its atom's shortest bond, so a change in that bond at the face changes the value by that alone.", "The slab's two sides differ, so its energy and stress are their means, and any pair of numbers is in the order of the terminations.", "The slab is bare and stoichiometric. A learned potential (PET-OMat) chose its cut and starting positions, from which r²SCAN relaxed it, with its middle held. A reconstruction may have been missed, and no other thickness was tried.", "The remaining notes are on the crystal's structure and ground state.", "A real form can lie above another if it is made at high pressure or temperature. DFT can also misrank two forms, as r²SCAN puts rutile above anatase, and hcp Co above bcc.", "r²SCAN puts the magnetic metals Cr, Fe and Co too low in energy beside many of their compounds, so one that has been made can seem unstable, most of all where that element is among its competing phases.", "r²SCAN can give a metal moments that are too large, or that the real one lacks, and can choose the wrong order.", "r²SCAN's large moments on Cr made several metals' volumes over 5% too large in our tests."], "values": {"mean_surface_energy_J_per_m2": 1.46, "work_function_eV": [4.14, 4.32], "mean_tensile_surface_stress_averaged_over_directions_N_per_m": 0.9, "outer_atoms_move_out_from_slab_middle_A": [{"Cr": -0.06}, {"Ga": 0.07}], "moment_within_spheres_of_topmost_atoms_μB": [{"Cr": 3.56}, {"Cr": 3.44}], "their_moment_within_spheres_in_the_crystal_μB": [{"Cr": 3.03}, {"Cr": 2.95}]}, "structure": {"cell": {"a": 12.985, "c": 7.963}, "sites": [["Cr", "3a", 0, 0, 0], ["Cr", "18h", 0.0744, 0.9256, 0.2527], ["Cr", "18h", 0.1196, 0.8804, 0.5779], ["Ga", "3b", 0, 0, 0.5], ["Ga", "18f", 0.3814, 0, 0], ["Ga", "18h", 0.115, 0.885, 0.9229]], "relaxed_in": "r²SCAN", "starting_structure": "a calculated one from the Materials Project", "slab": {"atoms": 78, "thickness_A": 13.8, "surface_cell": {"a": 9.19, "b": 9.19, "gamma": 90.1}}}, "ground_state": {"method": "r²SCAN", "program": "dft", "energy_above_hull_meV_per_atom": 59, "magnetic_order": "ferrimagnetic"}, "notes_on_the_results": {"notes": ["The cut breaks 23.7 Cr–Ga (2.58 to 2.78 Å), 20.1 Ga–Ga (2.73 to 3.27 Å) and 14.2 Cr–Cr (2.62 to 2.96 Å) bonds per nm², for the two new faces together.", "Another cut of this face gives 1.49 J/m², as the mean of its two sides.", "The remaining notes are on the crystal's structure and ground state.", "The crystal lies 59 meV per atom above another structure of this formula, one built by analogy with a form of MnGa, in space group P4/mmm."]}, "run_times": {"this_property": ["The learned potential PET-OMat, first guess at the structure, which DFT may not use (26 atoms): 8 s on 4 vCPUs (Intel Xeon).", "The learned potential PET-OMat, screening and relaxations of candidate slabs, 3 runs (at most 96 atoms): from 52 s (1 face) to 2.2 min (6 faces) on 16 vCPUs, summing to 4.3 min.", "r²SCAN relaxation in a fixed cell, 5 runs (spin-polarised, cell with vacuum): from 2.0 min (52 atoms, 25 k-points, 5 steps) to 8.8 min (78 atoms, 16 k-points, 6 steps) on 16 vCPUs (AMD EPYC), summing to 21 min.", "r²SCAN single point, 8 runs (spin-polarised): from 90 s (26 atoms, 490 k-points) to 5.2 min (78 atoms, 36 k-points, cell with vacuum) on 16 vCPUs, summing to 24 min.", "Together these used 13 vCPU-hours.", "These runs were for 5 cuts of its faces together."]}}